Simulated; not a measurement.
{"formula": "HoMn12", "space_group": "I-4m2", "property": "plasma frequency and Fermi velocity", "method": {"name": "r²SCAN", "program": "Our DFT code and BoltzTraP2 26.3.1", "known_error": "In our tests on 28 metals, its plasma frequencies missed the measured ones by 13% in the median and were mostly too high, most of all in the magnets Fe and FeSn, at 1.7 and 2.6 times the measured."}, "notes": ["BoltzTraP2 interpolated the bands from 147 irreducible k-points. The sums over the Fermi surface are at 300 K, without spin–orbit coupling. The plasma frequency is Drude's, unscreened. All electrons are taken to have one mean free path λ, which isn't calculated. Correlations that make electrons heavier are left out.", "These are the figures of the magnetic order that is given, and can change much with that order.", "The remaining notes are on the crystal's structure and ground state.", "Ho is calculated as trivalent, with its 4f electrons held in the core, so their moment and levels are left out. Its PAW file is pslibrary's, regenerated with an added f projector that was set by agreement with VASP.", "r²SCAN can give a metal moments that are too large, or that the real one lacks, and can choose the wrong order.", "r²SCAN's large moments on Mn made several metals' volumes over 5% too large in our tests."], "caution": "The crystal's structure or ground state is in some doubt; see the notes after the results.", "values": {"plasma_frequency_eV": 1.23, "rms_fermi_velocity_1e5_m_per_s": 1.74, "resistivity_times_mean_free_path_1e-16_ohm_m2": 60.6, "lowest_plasma_frequency_eV": 0.8, "highest_plasma_frequency_eV": 1.8, "resistivity_times_mean_free_path_along_best_axis_1e-16_ohm_m2": 28.6, "resistivity_times_mean_free_path_along_worst_axis_1e-16_ohm_m2": 137}, "structure": {"cell": {"a": 9.043, "c": 5.031}, "sites": [["Ho", "2a", 0, 0, 0], ["Mn", "8h", 0.2463, 0.7463, 0.25], ["Mn", "8i", 0.2235, 0, 0.5275], ["Mn", "8i", 0.3516, 0, 0.036]], "relaxed_in": "r²SCAN", "starting_structure": "a measured one from the Crystallography Open Database"}, "ground_state": {"method": "r²SCAN", "program": "our DFT code", "energy_above_hull_meV_per_atom": 14, "magnetic_order_without_4f_moments": "antiferromagnetic", "kind_of_order_is_decided_in_this_method": false}, "notes_on_the_results": {"notes": ["The plasma frequency is 0.80 eV in the ab plane and 1.80 along c, with a root mean square of 1.23. On their own k-mesh, these sums have 0.30 states per eV and atom at the Fermi level.", "The resistivity times λ is 137 × 10⁻¹⁶ Ω m² in the ab plane and 28.6 along c, with a harmonic mean of 60.6.", "The remaining notes are on the crystal's structure and ground state.", "Its volume ends 18% larger than in the measured structure from which it began, which is beyond the usual error.", "The crystal's relaxation began in space group I4/mmm with 13 atoms in the primitive cell, and didn't keep that symmetry.", "The magnetic order is undecided, since the runs disagree on how the lowest states rank.", "Against the structure on which the magnetic orders were first compared, the lowest one's relaxation strains the crystal by up to 1.9% and shifts atoms by up to 0.18 Å."]}, "run_times": {"this_property": ["Our DFT code, r²SCAN single point with band energies, 7 runs (26 atoms, 250 k-points, spin-polarised): from 97 s (bands at 30 k-points) to 4.3 min (bands at 160 k-points) on 16 vCPUs (AMD EPYC), summing to 23 min.", "BoltzTraP2, band interpolation and Boltzmann transport, 3 runs (26 atoms, 22 bands): from 6 s (30 irreducible k-points) to 6 s (147 irreducible k-points) on 4 vCPUs (AMD EPYC), summing to 18 s.", "Together these used 6.2 vCPU-hours."]}}